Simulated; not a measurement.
{"material": "amorphous SiO₂/largely crystalline HfO₂ with an oxide layer of Tm, at 3.6×10¹⁴ cations/cm²", "family": "thinner and thicker dipole layers between amorphous silica and largely crystalline hafnia", "design": {"dopant": "Tm", "codopant": null, "share": 50, "cations": 4}, "added_cations_1e14_per_cm2": {"Tm": 3.63}, "method": "Learned potentials made this structure. NEP89 quenched the two films, and PET-MAD relaxed them, and then, with every mass set to 25 u, melted the middle of the stack at 5000 K, held it at 3200 K for 4.5 ps, cooled it to 1400 K in 9 ps and then to 100 K, and relaxed it. r²SCAN in our DFT code at 500 eV (PAW, Γ point, dipole correction) then relaxed it for up to 12 steps, towards 0.12 eV/Å. Atoms tagged 0 stayed where the potentials put them, and those tagged 2 moved as one body. The undoped stacks' and crystalline oxides' values were calculated beforehand in our DFT code, with the same PAW files. A threshold shift is the vacuum step of a blank, which is the same stack with a layer of HfO₂, less this stack's. The learned potential is poor for open 4f shells, so it melted Lu in place of Tm, and only the DFT relaxation tells the two apart. There Tm is trivalent, with its 4f electrons held in the core, so their levels are left out of the gap. The blank's layer has as many cations as this one. What HSE06 adds to the blank is taken from a blank with eight. No cell was tested for whether bonds still join the silica to the hafnia.", "check_against_measurements": "At this dose the method failed its check. With La, Al and Y, mean shifts from the blank were 0.165 V off, where predicting no shift gives 0.166, though the three came out in the measured order. From the stack with no layer, which wasn't the check's zero, they were 0.05 V off. The measured values were interpolated or scaled from other doses, and the other elements and quantities are unchecked at this one. No measured shift was compared for Tm.", "limits": "There is no silicon channel, gate metal or fixed charge, and the layer was put at the interface by hand. The potentials have no explicit long-range electrostatics. PET-MAD's energies favour large dipoles more than r²SCAN's do, so it probably exaggerates differences between layers. The slab's free faces can set its gap. The melt's height is fixed by an assumed volume for each oxide, which the added thickness mostly repeats.", "note": "This is one small glass. Its step scatters from glass to glass by 0.6 to 1.2 V, depending on the layer, so only the mean of many is a prediction. A state's shares are as our DFT code divides it among the atoms, and another division would give other shares.", "caution": "Some of these results are doubtful; see the notes after them.", "zero_of_the_shifts": "The blank only adds HfO₂ to HfO₂, which should shift nothing, yet its vacuum step lies 0.21 ± 0.05 V from that of the stack with no layer, for an unknown cause. So the zero of these shifts is unsure by about that much, and those from the blank were mostly more negative than the measured ones. This layer's mean shift is negative from the blank and positive from the stack with no layer, so the calculation doesn't show which way it moves a threshold.", "threshold_shift_of_all_cells_V": {"mean": -0.012, "standard_error": 0.068, "cells": 128, "mean_from_the_stack_with_no_layer": 0.201}, "r2SCAN": {"vacuum_step_hafnia_less_silica_eV": -1.819, "slab_gap_eV": 4.05, "highest_filled_state_shares": {"O": 0.95, "Si": 0.02, "Hf": 0.02, "Tm": 0.01}, "lowest_empty_state_shares": {"O": 0.39, "Si": 0.0, "Hf": 0.6, "Tm": 0.0}, "threshold_shift_V": -0.552, "largest_force_left_eV_per_angstrom": 0.119, "dopants": {"Tm": {"effective_coordination_number": 5.62, "oxygen_bond_angstrom": 2.243, "share_of_its_oxygens_on_Si": 0.5, "share_of_its_oxygens_on_Hf": 0.5}}, "Si_O_Si_bridges": 39, "oxygens_on_one_Si": 18, "O_O_bonds": 0}, "structure_from_the_learned_potentials": {"cell_angstrom": [10.5, 10.5, 28.0], "elements": "O O Si O Si Si Si O O O O Si O O O O O O O Si O Si O Si O Si Si O O Si O Si O O O O O Si O O Si O Si Si O O Si O O O O Si Si O O O Si O Si O O O O O O O O Si O Si Si O O O O O Hf O O Hf Hf Hf O O Hf O O O O O Hf O O Hf Hf Hf Hf O O O O O Hf O Hf O O O Hf O O O O O O O Hf Hf Hf Hf Hf O Hf Hf O O O O O O Hf O O Hf O O O Hf O O Hf O O O O O Tm Tm Tm Tm O O O O", "tags": "1010111001001001011010101001001001000011101110100000010011100111011000101121211111112112222112121211112112212112222211111121211111112111122111111111111111", "positions_angstrom": [[3.832, 1.39, 9.919], [4.858, 1.587, 7.554], [4.998, 6.848, 9.424], [4.294, 5.002, 6.632], [0.145, 4.38, 13.203], [4.873, 0.716, 10.998], [8.409, 9.661, 16.87], [9.667, 4.363, 6.037], [8.791, 8.791, 8.18], [4.789, 1.259, 12.495], [9.619, 6.216, 7.7], [8.195, 3.984, 6.658], [4.312, 5.716, 10.348], [8.882, 0.385, 5.086], [7.023, 5.058, 6.301], [8.423, 5.19, 10.445], [2.601, 3.229, 5.821], [4.395, 9.662, 11.042], [6.212, 3.817, 10.071], [2.325, 1.642, 5.922], [7.556, 7.356, 14.731], [7.65, 1.052, 5.931], [10.302, 9.862, 14.388], [9.894, 7.629, 8.436], [4.399, 7.524, 12.634], [5.708, 5.776, 6.889], [1.197, 8.036, 6.161], [8.554, 8.053, 17.162], [0.794, 8.129, 7.758], [0.125, 5.529, 6.606], [5.887, 7.748, 10.429], [8.999, 10.402, 8.186], [2.305, 1.253, 7.525], [6.839, 1.986, 14.696], [0.942, 1.291, 5.179], [7.701, 0.554, 7.483], [5.988, 5.991, 8.477], [3.509, 1.893, 8.432], [6.401, 9.209, 12.756], [8.602, 6.908, 12.386], [5.072, 4.461, 10.991], [0.524, 9.231, 5.308], [5.299, 8.526, 11.762], [1.362, 9.633, 14.774], [0.126, 5.397, 11.919], [8.339, 3.732, 8.254], [4.209, 4.162, 13.183], [3.242, 3.494, 8.441], [4.696, 9.592, 6.998], [5.389, 7.23, 6.228], [7.774, 2.646, 5.878], [4.857, 0.524, 6.296], [4.173, 8.086, 6.905], [1.226, 3.215, 12.867], [3.883, 7.493, 8.399], [3.593, 0.827, 5.313], [7.849, 3.828, 9.815], [3.303, 5.283, 13.901], [9.442, 6.228, 11.171], [1.544, 5.079, 7.266], [6.196, 0.616, 5.398], [8.384, 2.591, 10.692], [6.458, 0.788, 10.513], [9.977, 7.288, 10.044], [0.556, 6.672, 5.54], [9.002, 0.299, 9.752], [3.839, 3.643, 11.68], [10.387, 0.167, 5.666], [2.803, 8.039, 6.044], [2.924, 4.26, 7.036], [8.038, 1.002, 10.886], [10.269, 0.291, 7.276], [5.179, 0.716, 16.357], [8.486, 0.95, 20.125], [6.045, 4.581, 21.091], [0.251, 2.315, 15.195], [1.77, 6.328, 22.068], [7.325, 6.243, 18.446], [4.387, 9.024, 15.075], [2.004, 6.474, 18.067], [6.806, 6.808, 16.517], [2.045, 2.278, 14.406], [2.256, 0.366, 14.16], [8.453, 8.058, 20.058], [9.456, 1.079, 21.845], [8.648, 2.274, 16.426], [7.51, 0.112, 17.886], [6.044, 1.081, 21.098], [8.242, 2.829, 22.192], [3.1, 8.079, 22.029], [6.933, 6.333, 20.472], [1.828, 8.186, 14.22], [2.963, 6.382, 16.331], [1.771, 9.825, 22.071], [4.042, 8.079, 20.218], [6.934, 2.83, 20.473], [1.957, 2.589, 18.211], [8.24, 6.323, 22.188], [4.963, 2.795, 19.674], [0.165, 5.692, 17.492], [0.695, 1.084, 18.977], [0.531, 7.925, 18.686], [9.457, 4.579, 21.833], [3.13, 0.814, 18.259], [6.577, 2.129, 16.71], [3.096, 1.077, 22.019], [0.019, 2.821, 21.129], [5.387, 5.9, 15.354], [6.934, 9.831, 20.476], [8.687, 4.972, 20.027], [2.499, 6.36, 20.153], [8.239, 9.825, 22.198], [0.018, 6.326, 21.132], [0.018, 9.825, 21.141], [6.043, 8.081, 21.1], [0.731, 4.574, 22.905], [4.049, 4.565, 20.192], [4.034, 1.038, 20.197], [4.278, 9.559, 16.985], [9.902, 4.108, 16.1], [3.926, 4.529, 16.09], [7.916, 10.038, 15.348], [9.456, 8.079, 21.841], [9.316, 6.712, 18.621], [3.098, 4.581, 22.017], [3.087, 8.294, 18.311], [1.887, 9.669, 16.398], [2.514, 9.793, 20.234], [9.098, 3.824, 13.552], [8.163, 5.092, 15.946], [3.556, 7.288, 14.394], [5.041, 9.826, 19.557], [0.73, 1.079, 22.914], [9.28, 1.568, 18.274], [4.94, 6.326, 19.67], [5.724, 8.286, 17.278], [2.983, 4.574, 18.276], [1.77, 2.826, 22.066], [0.729, 8.073, 22.913], [9.888, 10.256, 17.349], [1.332, 9.772, 18.356], [5.436, 3.693, 16.954], [0.063, 3.189, 17.872], [2.553, 2.816, 20.185], [2.515, 2.991, 16.305], [5.707, 4.753, 12.589], [5.574, 0.311, 14.162], [7.534, 5.427, 13.833], [8.445, 8.818, 13.485], [8.941, 1.463, 14.339], [7.525, 2.732, 18.607], [8.457, 0.501, 12.381], [0.499, 5.024, 14.669], [4.122, 3.08, 14.383]]}, "structure_after_r2SCAN": {"cell_angstrom": [10.5, 10.5, 28.0], "elements": "O O Si O Si Si Si O O O O Si O O O O O O O Si O Si O Si O Si Si O O Si O Si O O O O O Si O O Si O Si Si O O Si O O O O Si Si O O O Si O Si O O O O O O O O Si O Si Si O O O O O Hf O O Hf Hf Hf O O Hf O O O O O Hf O O Hf Hf Hf Hf O O O O O Hf O Hf O O O Hf O O O O O O O Hf Hf Hf Hf Hf O Hf Hf O O O O O O Hf O O Hf O O O Hf O O Hf O O O O O Tm Tm Tm Tm O O O O", "tags": "1010111001001001011010101001001001000011101110100000010011100111011000101121211111112112222112121211112112212112222211111121211111112111122111111111111111", "positions_angstrom": [[3.78, 1.393, 9.91], [4.858, 1.587, 7.554], [4.991, 6.85, 9.404], [4.294, 5.002, 6.632], [-0.025, 4.424, 13.098], [4.856, 0.711, 10.922], [8.184, 9.796, 16.723], [9.667, 4.363, 6.037], [8.791, 8.791, 8.18], [4.826, 1.323, 12.385], [9.619, 6.216, 7.7], [8.195, 3.984, 6.658], [4.258, 5.734, 10.291], [8.882, 0.385, 5.086], [7.023, 5.058, 6.301], [8.234, 5.235, 10.409], [2.601, 3.229, 5.821], [4.326, 9.675, 10.988], [6.094, 3.772, 9.978], [2.325, 1.642, 5.922], [7.353, 7.462, 14.588], [7.65, 1.052, 5.931], [10.128, 9.968, 14.254], [9.894, 7.629, 8.436], [4.369, 7.524, 12.53], [5.708, 5.776, 6.889], [1.197, 8.036, 6.161], [8.34, 8.189, 16.972], [0.794, 8.129, 7.758], [0.125, 5.529, 6.606], [5.885, 7.77, 10.379], [8.999, 10.402, 8.186], [2.305, 1.253, 7.525], [6.663, 2.145, 14.547], [0.942, 1.291, 5.179], [7.701, 0.554, 7.483], [5.988, 5.991, 8.477], [3.509, 1.893, 8.432], [6.332, 9.261, 12.654], [8.477, 6.947, 12.314], [4.943, 4.42, 10.888], [0.524, 9.231, 5.308], [5.253, 8.549, 11.682], [1.195, 9.725, 14.577], [-0.017, 5.405, 11.804], [8.339, 3.732, 8.254], [4.002, 4.205, 13.04], [3.242, 3.494, 8.441], [4.696, 9.592, 6.998], [5.389, 7.23, 6.228], [7.774, 2.646, 5.878], [4.857, 0.524, 6.296], [4.173, 8.086, 6.905], [1.023, 3.237, 12.748], [3.883, 7.493, 8.399], [3.593, 0.827, 5.313], [7.74, 3.842, 9.771], [3.113, 5.362, 13.734], [9.297, 6.252, 11.103], [1.544, 5.079, 7.266], [6.196, 0.616, 5.398], [8.278, 2.62, 10.666], [6.413, 0.748, 10.36], [9.916, 7.306, 10.034], [0.556, 6.672, 5.54], [9.002, 0.336, 9.739], [3.656, 3.658, 11.544], [10.387, 0.167, 5.666], [2.803, 8.039, 6.044], [2.924, 4.26, 7.036], [7.959, 1.022, 10.802], [10.269, 0.291, 7.276], [5.014, 0.859, 16.235], [8.227, 1.154, 19.932], [5.788, 4.776, 20.878], [0.079, 2.398, 15.102], [1.513, 6.522, 21.855], [7.083, 6.417, 18.265], [4.18, 9.155, 14.907], [1.771, 6.651, 17.857], [6.561, 6.952, 16.347], [1.858, 2.345, 14.284], [2.074, 0.457, 13.955], [8.21, 8.242, 19.848], [9.198, 1.274, 21.633], [8.441, 2.421, 16.271], [7.293, 0.192, 17.784], [5.786, 1.276, 20.885], [7.984, 3.024, 21.98], [2.843, 8.274, 21.816], [6.676, 6.528, 20.26], [1.666, 8.293, 13.991], [2.744, 6.555, 16.133], [1.513, 10.02, 21.858], [3.788, 8.272, 20.016], [6.677, 3.025, 20.26], [1.705, 2.758, 18.032], [7.982, 6.518, 21.975], [4.709, 2.986, 19.46], [-0.057, 5.86, 17.303], [0.456, 1.247, 18.796], [0.295, 8.098, 18.498], [9.2, 4.774, 21.62], [2.874, 0.988, 18.05], [6.354, 2.338, 16.519], [2.839, 1.272, 21.806], [-0.238, 3.016, 20.917], [5.161, 6.051, 15.174], [6.677, 10.026, 20.263], [8.436, 5.143, 19.823], [2.247, 6.538, 19.947], [7.982, 10.02, 21.986], [-0.239, 6.521, 20.919], [-0.24, 10.02, 20.928], [5.786, 8.276, 20.887], [0.473, 4.769, 22.693], [3.798, 4.762, 19.989], [3.78, 1.227, 19.991], [4.051, 9.721, 16.808], [9.689, 4.242, 15.956], [3.672, 4.677, 15.922], [7.696, 10.176, 15.2], [9.198, 8.274, 21.629], [9.092, 6.882, 18.426], [2.841, 4.776, 21.805], [2.85, 8.472, 18.119], [1.684, 9.781, 16.201], [2.266, 9.982, 20.032], [8.929, 3.897, 13.478], [7.948, 5.218, 15.805], [3.394, 7.393, 14.224], [4.785, 10.019, 19.343], [0.473, 1.274, 22.702], [9.054, 1.72, 18.099], [4.684, 6.522, 19.461], [5.486, 8.435, 17.1], [2.75, 4.76, 18.069], [1.512, 3.021, 21.853], [0.472, 8.268, 22.7], [9.664, 10.415, 17.158], [1.091, 9.939, 18.15], [5.211, 3.89, 16.762], [-0.186, 3.371, 17.747], [2.304, 3.014, 19.985], [2.278, 3.156, 16.152], [5.534, 4.729, 12.488], [5.525, 0.35, 14.071], [7.315, 5.523, 13.709], [8.361, 8.882, 13.378], [8.783, 1.589, 14.206], [7.273, 2.889, 18.407], [8.315, 0.538, 12.309], [0.344, 5.106, 14.538], [3.903, 3.151, 14.258]]}, "notes_on_the_results": {"known_limit": "Where our DFT code holds a lanthanide's 4f shell in the core, it uses pslibrary's PAW files with an added f projector. That projector was set by agreement with VASP, so a repeat in VASP isn't wholly independent. "}, "run_times": ["melt and quench of 2 cells with the learned potential PET-MAD, 64 runs (154 atoms): 1,906 to 5,126 s each on 4 vCPUs (AMD EPYC, Intel Xeon).", "r²SCAN relaxation in our DFT code, 128 runs (154 atoms): 114 to 823 s each on 16 vCPUs (AMD EPYC, Intel Xeon).", "HSE06 single point in our DFT code, 4 runs (154 atoms): 477 to 564 s each on 16 vCPUs (AMD EPYC)."]}